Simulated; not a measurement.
{"series": "Permittivity and gap: perovskite SrMO₃ with 1 Ga for M and 1 Nb for M in 8 formula units, in the lowest arrangement found, stress-free", "what_changes": "M", "about": "These values are gathered from the members' own records, and the series may have further members that aren't given here. A pair of members is compared in the methods that have both. The methods disagree on it if two put it in opposite orders, each by more than any stated margin, and it's otherwise too close to tell if one is within that margin. Signs are counted likewise. A percentage is null where the mean size is within the margin. Agreement between methods doesn't show that they're right.", "quantities": [{"quantity": "1000 over the mean static permittivity", "methods_and_checks": [{"for": ["Hf"], "about": "DFT in VASP at 0 K, in small ordered cells, from structures that the learned potential PET-MAD proposed. Each functional has its own relaxations. A ferroelectric cell's permittivity is that of one frozen domain. So a dopant or strain that makes it more polar can lower it here, and yet raise it at room temperature, by bringing the Curie point nearer. No such permittivity has a check against measurements. Of the checks against measurements that bear on such cells, r²SCAN+rVV10 passed 2 and missed 1, as the members' records say. It missed the check of changes with doping and alloying. A doped cell is one arrangement in one shape of cell, either of which can decide the sign of a change."}, {"for": ["Ti"], "about": "DFT in VASP at 0 K, in small ordered cells, from structures that the learned potential PET-MAD proposed. Each functional has its own relaxations. A ferroelectric cell's permittivity is that of one frozen domain. So a dopant or strain that makes it more polar can lower it here, and yet raise it at room temperature, by bringing the Curie point nearer. No such permittivity has a check against measurements. Of the checks against measurements that bear on such cells, r²SCAN+rVV10 passed 2 and missed 3, as the members' records say. It missed the check of changes with doping and alloying. A doped cell is one arrangement in one shape of cell, either of which can decide the sign of a change. Undoped SrTiO₃ is slightly ferroelectric here in r²SCAN+rVV10 and PBEsol, but not in the LDA, so a change that undoes this can raise its permittivity. The real crystal isn't polar even when cold, because of its ions' quantum motion, which is left out here."}], "members": [{"member": "Hf", "note": "As the cell repeats, its added Nb and Ga atoms form endless rows of sites under 4 Å apart.", "r²SCAN+rVV10": 29.8, "PBEsol": 27.9, "LDA": 30.8}, {"member": "Ti", "note": "As the cell repeats, its added Nb and Ga atoms form endless rows of sites under 4 Å apart. By formal charges, its ions' shifts give a polarisation in µC/cm² of 5.9 in r²SCAN+rVV10, 7.8 in PBEsol and 4 in the LDA. Its own record lists a doubt.", "r²SCAN+rVV10": 2.4, "PBEsol": 5.1, "LDA": 5.1}], "agreement": {"margin": 0.4, "all methods": {"on_each_member's_sign": {"agree": 2, "disagree": 0}, "on_each_pair's_order": {"agree": 1, "disagree": 0}}, "PBEsol against r²SCAN+rVV10": {"on_each_member's_sign": {"agree": 2, "disagree": 0}, "on_each_pair's_order": {"agree": 1, "disagree": 0}, "mean_difference": 0.4, "mean_absolute_difference_as_percent_of_the_mean_size": 14.3, "mean_absolute_difference_in_changes_between_members_as_percent_of_their_mean_size": 16.8}, "LDA against r²SCAN+rVV10": {"on_each_member's_sign": {"agree": 2, "disagree": 0}, "on_each_pair's_order": {"agree": 1, "disagree": 0}, "mean_difference": 1.85, "mean_absolute_difference_as_percent_of_the_mean_size": 11.5, "mean_absolute_difference_in_changes_between_members_as_percent_of_their_mean_size": 6.2}}}, {"quantity": "the permittivity between fields of ±1 MV/cm along the most polarisable axis", "methods_and_checks": [{"for": ["Hf"], "about": "DFT in VASP at 0 K, in small ordered cells, from structures that the learned potential PET-MAD proposed. Each functional has its own relaxations. For such cells it has no check against measurements. A doped cell is one arrangement in one shape of cell, either of which can decide the sign of a change."}, {"for": ["Ti"], "about": "DFT in VASP at 0 K, in small ordered cells, from structures that the learned potential PET-MAD proposed. Each functional has its own relaxations. Of the checks against measurements that bear on such cells, r²SCAN+rVV10 passed none and missed 1, as the members' records say. A doped cell is one arrangement in one shape of cell, either of which can decide the sign of a change."}], "members": [{"member": "Hf", "note": "As the cell repeats, its added Nb and Ga atoms form endless rows of sites under 4 Å apart.", "r²SCAN+rVV10": 34.4, "PBEsol": 37.5, "LDA": 33.8}, {"member": "Ti", "note": "As the cell repeats, its added Nb and Ga atoms form endless rows of sites under 4 Å apart. The field switches it in r²SCAN+rVV10 and PBEsol. Its own record lists a doubt.", "r²SCAN+rVV10": 173.0, "PBEsol": 196.0, "LDA": 148.0}], "agreement": {"margin": 4.4, "all methods": {"on_each_member's_sign": {"agree": 2, "disagree": 0}, "on_each_pair's_order": {"agree": 1, "disagree": 0}}, "PBEsol against r²SCAN+rVV10": {"on_each_member's_sign": {"agree": 2, "disagree": 0}, "on_each_pair's_order": {"agree": 1, "disagree": 0}, "mean_difference": 13.1, "mean_absolute_difference_as_percent_of_the_mean_size": 12.6, "mean_absolute_difference_in_changes_between_members_as_percent_of_their_mean_size": 14.4}, "LDA against r²SCAN+rVV10": {"on_each_member's_sign": {"agree": 2, "disagree": 0}, "on_each_pair's_order": {"agree": 1, "disagree": 0}, "mean_difference": -12.8, "mean_absolute_difference_as_percent_of_the_mean_size": 12.3, "mean_absolute_difference_in_changes_between_members_as_percent_of_their_mean_size": 17.6}}}, {"quantity": "the gap, in eV", "methods_and_checks": ["DFT in VASP at 0 K, in small ordered cells, from structures that the learned potential PET-MAD proposed. Each functional has its own relaxations, but for the hybrids and any G₀W₀, which are on the r²SCAN+rVV10 structures. Of the checks against measurements that bear on such cells, HSE06 passed 1 and missed none, as the members' records say. A doped cell is one arrangement in one shape of cell, either of which can decide the sign of a change."], "members": [{"member": "Hf", "note": "As the cell repeats, its added Nb and Ga atoms form endless rows of sites under 4 Å apart.", "r²SCAN+rVV10": 3.48, "PBEsol": 3.1, "LDA": 3.13, "HSE06": 4.55, "dielectric-dependent hybrid": 5.03}, {"member": "Ti", "note": "As the cell repeats, its added Nb and Ga atoms form endless rows of sites under 4 Å apart. Its own record lists a doubt.", "r²SCAN+rVV10": 2.39, "PBEsol": 2.07, "LDA": 2.0, "HSE06": 3.49, "dielectric-dependent hybrid": 3.53}], "agreement": {"margin": 0.02, "all methods": {"on_each_member's_sign": {"agree": 2, "disagree": 0}, "on_each_pair's_order": {"agree": 1, "disagree": 0}}, "PBEsol against r²SCAN+rVV10": {"on_each_member's_sign": {"agree": 2, "disagree": 0}, "on_each_pair's_order": {"agree": 1, "disagree": 0}, "mean_difference": -0.35, "mean_absolute_difference_as_percent_of_the_mean_size": 11.9, "mean_absolute_difference_in_changes_between_members_as_percent_of_their_mean_size": 5.5}, "LDA against r²SCAN+rVV10": {"on_each_member's_sign": {"agree": 2, "disagree": 0}, "on_each_pair's_order": {"agree": 1, "disagree": 0}, "mean_difference": -0.37, "mean_absolute_difference_as_percent_of_the_mean_size": 12.6, "mean_absolute_difference_in_changes_between_members_as_percent_of_their_mean_size": 3.7}, "HSE06 against r²SCAN+rVV10": {"on_each_member's_sign": {"agree": 2, "disagree": 0}, "on_each_pair's_order": {"agree": 1, "disagree": 0}, "mean_difference": 1.08, "mean_absolute_difference_as_percent_of_the_mean_size": 37.0, "mean_absolute_difference_in_changes_between_members_as_percent_of_their_mean_size": 2.8}, "dielectric-dependent hybrid against r²SCAN+rVV10": {"on_each_member's_sign": {"agree": 2, "disagree": 0}, "on_each_pair's_order": {"agree": 1, "disagree": 0}, "mean_difference": 1.34, "mean_absolute_difference_as_percent_of_the_mean_size": 45.8, "mean_absolute_difference_in_changes_between_members_as_percent_of_their_mean_size": 37.6}}}]}